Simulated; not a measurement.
{"formula": "AgAlGe2O6", "space_group": "C2/c", "property": "Seebeck coefficient against doping and temperature", "of": {"carriers": "holes"}, "method": {"name": "Boltzmann equation at a constant relaxation time, on HSE06's bands with spin–orbit coupling, as our own script fitted them to its levels and r²SCAN's", "program": "The DFT code and BoltzTraP2 26.3.1", "known_error": "In our only tests with gaps over 1 eV in r²SCAN, on three oxides and TiCoSb, whose gaps reach 2.2 eV, it fell short of all 14 measured coefficients, typically by a third."}, "notes": ["BoltzTraP2 interpolated the bands from 135 k-points that symmetry leaves distinct, and misses further points near the edges by about 1 meV.", "Each mass is that of one parabolic band with as many holes and the same conductivity or Seebeck coefficient.", "The values without an axis are for grains of all orientations side by side. In so low a symmetry the axes are the conductivity's principal ones, which are found anew at each doping and temperature.", "While one sign of carrier conducts, the coefficient depends on how the relaxation time changes with energy, and not on its length. The second set of values has scattering in proportion to the density of states, which in doped crystals missed measurements by more, nearly always falling short, and sometimes had the wrong sign.", "The highest power factor is sought among the dopings of 10¹⁷ to 10²¹ per cm³ that give the coefficient the carriers' own sign, and leave the Fermi level within 0.5 eV of the gap.", "Doping only moves the Fermi level in the static crystal's bands, which is crude at 10²¹ per cm³. Phonon drag and polarons are left out, and whether the crystal can be so doped or so heated isn't calculated.", "The remaining notes are on the crystal's structure and ground state.", "r²SCAN puts Cu's and Ag's filled d levels too high, so such a compound's gap is typically 0.8 to 1.5 eV too narrow, and can close."], "values": {"net_doping_per_cm3": [1e+18, 1e+19, 1e+20, 1e+21], "seebeck_coefficient_microvolt_per_K": {"300 K": [651, 453, 259, 89], "600 K": [726, 527, 330, 136], "900 K": [759, 561, 362, 164]}, "seebeck_coefficient_with_scattering_by_density_of_states_microvolt_per_K": {"300 K": [590, 392, 200, 42], "600 K": [675, 477, 280, 92], "900 K": [719, 520, 322, 126]}, "seebeck_coefficient_by_axis_microvolt_per_K": {"best conducting": {"300 K": [643, 445, 250, 83], "600 K": [718, 520, 322, 132], "900 K": [754, 555, 357, 159]}, "second": {"300 K": [652, 454, 260, 83], "600 K": [723, 525, 327, 150], "900 K": [770, 572, 374, 174]}, "third": {"300 K": [666, 468, 274, 104], "600 K": [740, 542, 344, 130], "900 K": [756, 558, 359, 161]}}, "conductivity_over_relaxation_time_1e18_per_ohm_m_s": {"300 K": [0.007, 0.07, 0.68, 5.4], "600 K": [0.0048, 0.048, 0.47, 3.8], "900 K": [0.0033, 0.033, 0.32, 2.8]}, "conductivity_over_relaxation_time_by_axis_1e18_per_ohm_m_s": {"best conducting": {"300 K": [0.0099, 0.098, 0.95, 7.0], "600 K": [0.0063, 0.062, 0.61, 4.9], "900 K": [0.0042, 0.042, 0.41, 3.5]}, "second": {"300 K": [0.0062, 0.062, 0.6, 4.6], "600 K": [0.0042, 0.042, 0.41, 3.4], "900 K": [0.0029, 0.029, 0.28, 2.5]}, "third": {"300 K": [0.005, 0.05, 0.5, 4.4], "600 K": [0.0039, 0.039, 0.38, 3.3], "900 K": [0.0029, 0.028, 0.28, 2.3]}}, "fermi_level_below_the_valence_band_top_eV": {"300 K": [-0.13, -0.07, -0.01, 0.08], "600 K": [-0.33, -0.21, -0.09, 0.05], "900 K": [-0.55, -0.37, -0.19, 0.0]}, "conductivity_mass_in_electron_masses": {"300 K": [4.0, 4.0, 4.1, 5.3], "600 K": [5.9, 5.9, 6.0, 7.3], "900 K": [8.5, 8.5, 8.7, 10]}, "seebeck_mass_in_electron_masses": {"300 K": [3.4, 3.4, 3.4, 3.1], "600 K": [3.0, 3.0, 3.0, 2.7], "900 K": [2.6, 2.6, 2.6, 2.3]}, "highest_power_factor_over_relaxation_time_1e10_W_per_m_K2_s": {"300 K": 5.8, "600 K": 8.0, "900 K": 7.7}, "doping_at_that_power_factor_per_cm3": {"300 K": 3e+20, "600 K": 5e+20, "900 K": 7e+20}, "seebeck_coefficient_at_that_power_factor_microvolt_per_K": {"300 K": 163, "600 K": 187, "900 K": 197}, "gap_of_these_bands_eV": 3.21}, "structure": {"cell": {"a": 9.997, "b": 10.932, "c": 5.432, "beta": 112.04}, "sites": [["Ag", "4e", 0, 0.0978, 0.25], ["Al", "4e", 0, 0.7855, 0.25], ["Ge", "8f", 0.1907, 0.417, 0.1875], ["O", "8f", 0.0928, 0.2894, 0.045], ["O", "8f", 0.1233, 0.1125, 0.6932], ["O", "8f", 0.1537, 0.4577, 0.4688]], "relaxed_in": "r²SCAN", "starting_structure": "a calculated one from the Alexandria database"}, "ground_state": {"method": "r²SCAN", "program": "dft", "energy_above_hull_meV_per_atom": 75, "magnetic_order": "none"}, "notes_on_the_results": {"notes": ["The bands are r²SCAN's, corrected by a fit to HSE06's own levels at 38 k-points. Near the edges the fit misses a point that is left out of it by about 2 meV, on average.", "The bands have a gap of 3.21 eV, against a gap of 1.94 eV in r²SCAN with spin–orbit coupling.", "Within 0.3 eV of their top, the valence bands have maxima at the zone-boundary point k = (0, 1, 0) (one valley). Here k is in the reciprocal axes of the conventional cell. Valleys with a barrier of under 15 meV between them count as one."]}, "run_times": {"this_property": ["r²SCAN+SOC single point with band energies, 4 runs (20 atoms, 36 k-points): from 23 s (bands at 8 k-points) to 63 s (bands at 82 k-points) on 16 vCPUs, summing to 2.8 min.", "Gaussian-process model of a hybrid's correction to the bands, 3 runs: 1 to 2 s each on 4 vCPUs (AMD EPYC), summing to 5 s.", "HSE06+SOC single point with band energies, 3 runs (20 atoms, 18 k-points, light settings): from 93 s (bands at 9 k-points) to 2.1 min (bands at 12 k-points) on 32 vCPUs (Intel Xeon), summing to 5.5 min.", "BoltzTraP2, band interpolation and Boltzmann transport (20 atoms, 5 bands, 135 irreducible k-points): 5 s on 4 vCPUs (AMD EPYC).", "BoltzTraP2, band interpolation and search for valleys (20 atoms, 5 bands, 135 irreducible k-points): 3 s on 4 vCPUs (AMD EPYC).", "Together these used 3.7 vCPU-hours."]}}